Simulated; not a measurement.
{"formula": "Ba4Mg3", "space_group": "I4/mmm", "property": "electric field gradients and quadrupole couplings", "method": {"name": "r²SCAN", "program": "dft", "known_error": "In our tests on 74 crystals, 83 quadrupole couplings of various elements lay typically 10% from the measured ones, and within 25% four times in five, though small ones can be far off."}, "notes": ["The gradients are for atoms at rest. Vzz is the tensor's principal value of largest size. A coupling is the size of eQVzz/h, for the isotope's tabulated quadrupole moment Q (Stone, IAEA, INDC(NDS)-0833, 2021). A site's number counts its element's sites in the structure's order."], "caution": "Some of these results are doubtful; see the notes after them.", "values": {"sites": {"Ba1": {"Vzz_1e21_V_per_m2": -1.83, "asymmetry": 0.0, "isotope": "137Ba", "quadrupole_coupling_size_MHz": 10.5, "highest_NQR_line_MHz": 5.23}, "Ba2": {"Vzz_1e21_V_per_m2": -1.86, "asymmetry": 0.0, "isotope": "137Ba", "quadrupole_coupling_size_MHz": 10.6, "highest_NQR_line_MHz": 5.29}, "Mg1": {"Vzz_1e21_V_per_m2": 0.4, "asymmetry": 0.0, "Vzz_axis": "along c", "isotope": "25Mg", "quadrupole_coupling_size_MHz": 1.95, "highest_NQR_line_MHz": 0.584}, "Mg2": {"Vzz_1e21_V_per_m2": 0.16, "asymmetry": 0.0, "Vzz_axis": "along c (towards a neighbouring Ba)", "isotope": "25Mg", "quadrupole_coupling_size_MHz": 0.756, "highest_NQR_line_MHz": 0.227}}}, "structure": {"cell": {"a": 4.275, "c": 35.396}, "sites": [["Ba", "4e", 0, 0, 0.1656], ["Ba", "4e", 0, 0, 0.4379], ["Mg", "2a", 0, 0, 0], ["Mg", "4e", 0, 0, 0.27]], "relaxed_in": "r²SCAN", "starting_structure": "a calculated one from the Alexandria database"}, "ground_state": {"method": "r²SCAN", "program": "dft", "energy_above_hull_meV_per_atom": 60, "magnetic_order": "none"}, "notes_on_the_results": {"notes": ["At Mg2, a coarser mesh of k-points changes the gradient by 6%.", "At Ba1 and Ba2, a coarser mesh of k-points may change the gradient by up to a quarter, or by 0.04 × 10²¹ V/m² where it is small."]}, "run_times": {"this_property": ["r²SCAN single point with electric field gradients (7 atoms, 1,323 k-points): 12 s on 16 vCPUs (AMD EPYC).", "r²SCAN single point with electric field gradients (7 atoms, 675 k-points): 16 s on 4 vCPUs (AMD EPYC).", "Together these used 4.3 vCPU-minutes."]}}